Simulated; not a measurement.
{"formula": "LaMoO4F", "space_group": "P2_1/c", "property": "spin–orbit splittings at the band edges", "method": {"name": "r²SCAN with spin–orbit coupling", "program": "dft", "known_error": "In our tests on 11 semiconductors with no atom heavier than tellurium, r²SCAN's split-off energies were typically 5% under the measured ones (in Carrier and Wei, arXiv:cond-mat/0403409), while its gaps are usually too narrow, and its spin splittings have had only one test against measurement (Sakano et al., arXiv:1205.3005)."}, "notes": ["The bands, and so the gap, were made self-consistent with spin–orbit coupling, with no atom moved.", "The crystal has an inversion, which with time reversal keeps every level twofold, so no band's spins are split.", "Coordinates of k are in the reciprocal axes of the conventional cell.", "The remaining notes are on the crystal's structure and ground state.", "In a wide-gap oxide of Ti, V, Nb, Ta, Mo or W, the gap in r²SCAN is typically 0 to 15% below the measured edge of absorption, by our tests."], "structure": {"cell": {"a": 5.408, "b": 12.803, "c": 6.997, "beta": 112.05}, "sites": [["La", "4e", 0.137, 0.0567, 0.2985], ["Mo", "4e", 0.4235, 0.141, 0.8697], ["O", "4e", 0.2014, 0.0677, 0.9571], ["O", "4e", 0.2762, 0.6525, 0.4218], ["O", "4e", 0.3085, 0.2325, 0.29], ["O", "4e", 0.4874, 0.0692, 0.6716], ["F", "4e", 0.0549, 0.598, 0.9619]], "relaxed_in": "r²SCAN", "starting_structure": "a guess, made by putting other elements into another crystal's structure, and relaxing or resizing it with learned potentials"}, "values": {"r²SCAN_gap_without_the_coupling_eV": 4.38, "r²SCAN_gap_with_the_coupling_eV": 4.38, "valence_top_at": "zone-boundary point k = (0.5, 0, 0)", "conduction_bottom_at": "zone-boundary point k = (0, 0, 0.5)", "valence_spin_splitting_meV": 0, "valence_spin_splitting_coefficient_α_eV_Å": 0, "conduction_spin_splitting_meV": 0, "conduction_spin_splitting_coefficient_α_eV_Å": 0}, "ground_state": {"method": "r²SCAN", "program": "dft", "energy_above_hull_meV_per_atom": 9, "magnetic_order": "none"}, "notes_on_the_results": {"notes": ["Without the coupling, neither edge is a threefold level that lies clear of the other bands, so no split-off energy is given."]}, "run_times": {"this_property": ["r²SCAN+SOC single point with band energies (28 atoms, 24 k-points, with a search for the band edges over many further k-points): 36 s on 16 vCPUs (AMD EPYC)."]}}